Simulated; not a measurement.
{"formula": "CaAl4O7", "space_group": "C2/c", "property": "relaxed structure and ground state", "method": {"name": "vdW-DF2", "program": "VASP 6.6.1", "in_general": "The crystal is relaxed with density functional theory in VASP, a plane-wave PAW code, using vdW-DF2, a nonlocal van der Waals functional, with spin. DFT starts from a learned potential's guess (PET-MAD or PET-OMat) where that lies near the starting structure, and from the starting structure too where the guess goes far. A few collinear magnetic orders are tried wherever a moment survives, and the relaxation keeps the starting symmetry unless such an order lowers it. All this is at 0 K, for perfectly ordered crystals, without zero-point energy, spin–orbit coupling or a Hubbard U. VASP gives the energies, forces and stresses, and our own optimiser moves the atoms and the cell, with the stress corrected for the finite cutoff."}, "values": {"volume_Å3_per_atom": 13.08, "density_g_per_cm3": 2.75, "formation_energy_eV_per_atom": -3.477, "band_gap_eV": 3.79, "least_direct_gap_eV": 3.79, "magnetic_order": "none"}, "structure": {"cell": {"a": 12.995, "b": 9.012, "c": 5.552, "beta": 105.13}, "sites": [["Ca", "4e", 0, 0.2035, 0.25], ["Al", "8f", 0.1222, 0.4382, 0.7528], ["Al", "8f", 0.162, 0.0847, 0.8083], ["O", "4e", 0, 0.472, 0.25], ["O", "8f", 0.1162, 0.0574, 0.0805], ["O", "8f", 0.1183, 0.2532, 0.6534], ["O", "8f", 0.1937, 0.4452, 0.0834]], "relaxed_in": "vdW-DF2", "starting_structure": "a measured one from the Crystallography Open Database", "before_relaxation": {"space_group": "C2/c", "cell": {"a": 12.886, "b": 8.883, "c": 5.442, "beta": 106.9}, "sites": [["Ca", "4e", 0, 0.1894, 0.25], ["Al", "8f", 0.1212, 0.4414, 0.7419], ["Al", "8f", 0.163, 0.0854, 0.8076], ["O", "4e", 0, 0.4714, 0.25], ["O", "8f", 0.1155, 0.0514, 0.0653], ["O", "8f", 0.1183, 0.2535, 0.6483], ["O", "8f", 0.1952, 0.443, 0.0829]]}}, "measured": ["Measured at 295 K: a = 12.886 Å, b = 8.883 Å, c = 5.442 Å and β = 106.90° (Personal communication to COD, 2012; COD 3500014). The relaxed volume is 5.3% larger. In the measured cell, the relaxed fractional coordinates put every atom within 0.13 Å of its measured place."], "notes_on_the_results": {"notes": ["Relaxed CaAl₄O₇: space group C2/c, 24 atoms in the primitive cell, 13.08 Å³ per atom, 2.75 g/cm³", "Neighbours: Ca has 5 O (2 at 2.37, 2 at 2.40 and 1 at 2.42 Å) [distorted CaO₅ trigonal bipyramid; 2 more O at 3.12 Å]. Al1 and Al2 have 4 O at 1.75 to 1.83 Å [AlO₄ tetrahedron, angles 102 to 119°]. O1, O2 and O3 have 2 Al at 1.75 to 1.79 Å (125 to 133° apart) and 1 Ca at 2.37 to 2.42 Å. O4 has 3 Al (1 at 1.82 and 2 at 1.83 Å). The shortest Al–Al distance is 2.99 Å and Ca–Al 3.31 Å.", "Formation energy: −3.477 eV per atom, from fcc Ca (space group Fm-3m), fcc Al (space group Fm-3m) and O₂ molecules.", "Magnetism: no moments survive from a start with parallel spins.", "Band gap (vdW-DF2): 3.79 eV, direct, at Γ."]}, "run_times": {"this_calculation": ["VASP, vdW-DF2 single point, 2 runs (24 atoms): 81 s (75 k-points) and 83 s (18 k-points, spin-polarised, light settings) on 32 vCPUs.", "The learned potential PET-OMat, finite-difference Hessian to precondition DFT's relaxation (24 atoms): 13 s on 4 vCPUs (Intel Xeon).", "VASP, vdW-DF2 relaxation (24 atoms, 18 k-points, 6 steps): 12 min on 32 vCPUs (Intel Xeon).", "VASP, vdW-DF2 single point with band energies (24 atoms, 32 k-points, bands at 83 k-points): 2.5 min on 32 vCPUs (Intel Xeon).", "Together these used 9.1 vCPU-hours."]}}